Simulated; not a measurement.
{"formula": "Mn2TiO4", "space_group": "P4_322", "property": "effective masses", "method": {"name": "r²SCAN+U without spin–orbit coupling or phonons, as the bare bands' conductivity masses, averaged over each edge's carriers at 300 K", "program": "The DFT code and BoltzTraP2 26.3.1"}, "notes": ["A carrier's mass is the harmonic mean over directions.", "The distance to the next band is the least at one k-point, among the states within 0.1 eV of the edge.", "A density-of-states mass is that of one band with both spins which would hold as many carriers.", "The moments are held in their order, which a real crystal may have lost at 300 K. Another order, even of nearly the same energy, can halve or double a heavy mass.", "These masses can depend strongly on the U, and with the same U two codes differed by a quarter in one of our tests. Real carriers in such a crystal may hop as small polarons, which are left out.", "The remaining notes are on the crystal's structure and ground state.", "In our tests on oxides of divalent Mn or Ni, the gap in r²SCAN with a U was mostly too narrow, by up to 1.8 eV.", "r²SCAN+U can choose the wrong magnetic order, or give one to a crystal that really has none."], "caution": "Some of these results are doubtful; see the notes after them.", "structure": {"cell": {"a": 6.169, "c": 8.588}, "sites": [["Mn", "4a", 0, 0.2527, 0], ["Mn", "4c", 0.2512, 0.2512, 0.625], ["Ti", "4b", 0.5, 0.245, 0], ["O", "8d", 0.0354, 0.2716, 0.2538], ["O", "8d", 0.2702, 0.4845, 0.0209]], "relaxed_in": "r²SCAN+U (U = 1.7 eV on Mn and 1.4 eV on Ti)", "starting_structure": "a calculated one from the Materials Project"}, "values": {"electron_mass_mₑ": 3.9, "electron_masses_by_direction_mₑ": {"in the ab plane": 6.3, "along c": 2.2}, "electron_density_of_states_mass_mₑ": 2.4, "effective_density_of_conduction_states_at_300_K_per_cm3": 9.2e+19, "conduction_bottom_at": "Γ", "distance_to_the_next_conduction_band_of_its_spin_eV": 0.02, "distance_to_the_conduction_bottom_of_the_other_spin_eV": 0.15, "hole_mass_mₑ": 3.1, "hole_masses_by_direction_mₑ": {"in the ab plane": 2.2, "along c": 15}, "hole_density_of_states_mass_mₑ": 2.2, "effective_density_of_valence_states_at_300_K_per_cm3": 8.2e+19, "valence_top_at": "Γ", "distance_to_the_next_valence_band_of_its_spin_eV": 0.0, "distance_to_the_valence_top_of_the_other_spin_eV": 0.72}, "ground_state": {"method": "r²SCAN+U", "program": "dft", "energy_above_hull_meV_per_atom": 0, "magnetic_order": "ferrimagnetic"}, "notes_on_the_results": {"on_the_method": {"known_error": "We have no test on magnets or on bands as narrow as its electrons' and holes', whose masses depend strongly on the functional and the U, and whose real carriers often hop as small polarons."}}, "run_times": {"this_property": ["r²SCAN+U single point with band energies, 5 runs (28 atoms, 180 k-points, spin-polarised): from 84 s (bands at 24 k-points) to 4.5 min (bands at 320 k-points) on 16 vCPUs (AMD EPYC), summing to 16 min.", "BoltzTraP2, band interpolation and Boltzmann transport (28 atoms, 21 bands, 306 irreducible k-points): 6 s on 4 vCPUs (AMD EPYC).", "Together these used 4.2 vCPU-hours."]}}